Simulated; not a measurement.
{"formula": "Ca2Mg2GeSi", "space_group": "P4mm", "property": "elastic stiffness", "method": {"name": "r²SCAN, from the stresses under strains of about 1% with the atoms relaxed, at 0 K", "program": "dft", "known_error": "In our tests of r²SCAN on semiconductors and insulators without moments, the bulk modulus was typically 6% from the measured one (167 crystals), and the shear modulus 4%, mostly too high (57). The strained cells have tetrahedra with Blöchl's correction."}, "notes": ["The constants are the independent ones, in Voigt's notation, with x along a and y in the plane of a and b.", "The first three moduli are a polycrystal's, as Hill's means of Reuss's and Voigt's bounds, and they give the sound speeds and the Debye temperature. The hydrostatic bulk modulus is a single crystal's, in the limit of zero pressure. The minimum conductivity is Cahill's estimate of what vibrations alone would carry in the same solid fully disordered, at high temperature, and isn't the crystal's.", "An elastically stable crystal can still have unstable vibrations."], "caution": "The crystal's structure or ground state is in some doubt; see the notes after the results.", "structure": {"cell": {"a": 4.391, "c": 7.295}, "sites": [["Ca", "1a", 0, 0, 0], ["Ca", "1b", 0.5, 0.5, 0.3086], ["Mg", "2c", 0.5, 0, 0.6554], ["Ge", "1a", 0, 0, 0.4214], ["Si", "1b", 0.5, 0.5, 0.8853]], "relaxed_in": "r²SCAN", "starting_structure": "a calculated one from the Open Quantum Materials Database"}, "values": {"bulk_modulus_GPa": 50.9, "shear_modulus_GPa": 39.6, "young_modulus_GPa": 94.4, "poisson_ratio": 0.19, "elastically_stable": true, "elastic_constants_GPa": {"C11": 115, "C12": 7.4, "C13": 30.4, "C33": 92.1, "C44": 40.1, "C66": 36.7}, "density_g_per_cm3": 2.71, "hydrostatic_bulk_modulus_GPa": 50.9, "bulk_modulus_bounds_GPa": [50.9, 50.9], "shear_modulus_bounds_GPa": [39.0, 40.3], "universal_anisotropy_index": 0.16, "bulk_over_shear_modulus": 1.28, "young_moduli_along_x_y_z_GPa": [105, 105, 77.0], "linear_compressibilities_along_x_y_z_per_TPa": [6.57, 6.57, 6.52], "longitudinal_sound_speed_km_per_s": 6.19, "transverse_sound_speed_km_per_s": 3.82, "mean_sound_speed_km_per_s": 4.22, "debye_temperature_K": 439, "minimum_lattice_thermal_conductivity_W_per_m_K": 0.94}, "ground_state": {"method": "r²SCAN", "program": "dft", "energy_above_hull_meV_per_atom": 24, "magnetic_order": "none"}, "notes_on_the_results": {"notes": ["The remaining notes are on the crystal's structure and ground state.", "In r²SCAN, a gap as narrow as this crystal's is often half the real one, or less."]}, "run_times": {"this_property": ["r²SCAN relaxation in a fixed cell for the elastic constants, 4 runs (6 atoms, 2,560 k-points): from 26 s (3 steps) to 44 s (2 steps) on 16 vCPUs (AMD EPYC), summing to 2.5 min."]}}